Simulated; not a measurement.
{"formula": "La2NiIr3As4", "space_group": "P-4m2", "property": "orbital make-up of the electronic states", "method": {"name": "r²SCAN, with Löwdin's projections of the states", "program": "our DFT code", "known_error": "In our tests on 61 crystals, our DFT code and VASP agreed within 0.05 eV on a centre and 1 point on a share nine times in ten, but another choice of orbitals often changes a share by 10 to 60% of itself, and typically moves a centre by 0.1 eV, or by 0.3 for an early metal's d and 0.7 for a metal's p."}, "notes": ["Our DFT code projects the states on free atoms' orbitals, made orthogonal by Löwdin's method, and our own script averages over energy, so counts and shares are approximate.", "A shell's centre is the mean energy of the middle 80% of its filled states, over all its element's atoms, and its marks are the means around their 10% and 90% points. Its count includes its share of the bonds, so a formally empty shell has one too.", "Energies are from the Fermi level, and states are counted down to −12 eV, or −17 for La 5d, As 4s and As 4p. A shell may have gaps between its marks, so its centre is a mean and needn't be a level. Weight in a distant band can pull a mark far out, and the centre too.", "Densities of states are of both spins, and are converged to about 5%, except beside narrow peaks and in dips. Those at the Fermi level are averaged over about 0.1 eV, so beside a steep edge they take in its tail.", "The rest of the states lies in shells that aren't named, such as most elements' outer s, or in no orbital, as between the atoms. Most metals' empty p shells aren't projected on, so their neighbours' counts and shares take in part of that weight.", "The d shell of La is wide enough to take in part of the neighbours' states, so its weight in the filled states and at the Fermi level can be too high.", "The f shell of La is empty in the free atom, so its count is mixed in from other states, and its weight in the filled states and at the Fermi level depends much on the projection.", "These states are calculated without spin–orbit coupling, which would split Ir 5d.", "The remaining notes are on the crystal's structure and ground state.", "r²SCAN can give a metal moments that are too large, or that the real one lacks, and can choose the wrong order."], "caution": "The crystal's structure or ground state is in some doubt; see the notes after the results.", "values": {"filled_shells": {"La 5d": {"electrons_per_atom": 2.3, "centre_eV": -2.9, "lower_mark_eV": null, "upper_mark_eV": -0.4}, "La 4f": {"electrons_per_atom": 0.2, "centre_eV": -1.87, "lower_mark_eV": -5.2, "upper_mark_eV": -0.2}, "Ni 3d": {"electrons_per_atom": 8.8, "centre_eV": -2.17, "lower_mark_eV": -3.6, "upper_mark_eV": -1.1}, "Ir 5d": {"electrons_per_atom": 8.0, "centre_eV": -3.18, "lower_mark_eV": -5.7, "upper_mark_eV": -1.2}, "As 4s": {"electrons_per_atom": 1.5, "centre_eV": -12.05, "lower_mark_eV": -13.2, "upper_mark_eV": -6.8}, "As 4p": {"electrons_per_atom": 3.5, "centre_eV": -4.53, "lower_mark_eV": -6.7, "upper_mark_eV": -1.1}}, "states_at_the_fermi_level_per_eV_per_atom": 0.49, "mean_states_per_eV_per_atom_in_ranges_from_the_fermi_level": {"−1.5 to 0 eV": 0.64, "−0.3 to 0 eV": 0.5, "0 to 0.3 eV": 0.51, "0 to 1.5 eV": 0.36}, "shares_at_the_fermi_level_percent": {"Ir 5d": 29, "As 4p": 20, "Ni 3d": 20, "La 5d": 16, "La 4f": 4, "As 4s": 3, "the rest": 7}, "states_at_the_fermi_level_per_eV_per_atom_of_its_element": {"La 5d": 0.4, "La 4f": 0.095, "Ni 3d": 1.0, "Ir 5d": 0.47, "As 4s": 0.042, "As 4p": 0.25}}, "structure": {"cell": {"a": 4.348, "c": 9.827}, "sites": [["La", "2g", 0, 0.5, 0.2508], ["Ni", "1a", 0, 0, 0], ["Ir", "1b", 0.5, 0.5, 0], ["Ir", "2g", 0, 0.5, 0.6157], ["As", "1c", 0.5, 0.5, 0.5], ["As", "1d", 0, 0, 0.5], ["As", "2g", 0, 0.5, 0.8683]], "relaxed_in": "r²SCAN", "starting_structure": "a calculated one from the Alexandria database"}, "ground_state": {"method": "r²SCAN", "program": "our DFT code", "energy_above_hull_meV_per_atom": 26, "magnetic_order": "antiferromagnetic", "kind_of_order_is_decided_in_this_method": false}, "notes_on_the_results": {"notes": ["Part of La 5d lies far down, among the s bands, which pull its lower mark down to −9.2 eV, so that isn't given as a value.", "Within 1.5 eV of the Fermi level the density of states, per eV and atom and averaged over about 0.1 eV, is highest (1.01) at the lower end of that range. Within 1.5 eV of the Fermi level it is lowest (0.25) at +0.85 eV.", "The remaining notes are on the crystal's structure and ground state.", "The magnetic order is undecided, since the lowest states are too close to rank with confidence."]}, "run_times": {"this_property": ["Our DFT code, r²SCAN single point with density of states (20 atoms, 192 k-points, 900-point k-mesh for the density of states, spin-polarised): 2.8 min on 16 vCPUs (AMD EPYC)."]}}